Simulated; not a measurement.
{"material": "amorphous In₉₁Hf₉ oxide", "nominal_atomic_percent": {"Hf": 3.54, "In": 35.76, "O": 60.71}, "how_its_cells_were_made": "The learned potential PET-MAD-S 1.6 cooled 6 melts of about 100 atoms (starting temperature 3300 to 3900 K) at 73 to 85 K/ps, with its pressure corrected to DFT's, to 45% of their starting temperature, and then to 300 K in a few ps. VASP, in r²SCAN+rVV10 without spin, then relaxed each glass's atoms and volume at 0 K. Springs kept the hot anions from pairing. So fast a quench leaves more disorder than a real glass has, and the composition may really crystallise or unmix.", "cell": "Number 3 of 6. One cell's values scatter about the glass's.", "atoms_in_the_cell": {"Hf": 4, "In": 36, "O": 62}, "structure": {"method": "A learned potential's quench, last relaxed in r²SCAN+rVV10 by our DFT code.", "cubic_cell_side_angstrom": 10.983, "positions_angstrom": {"Hf": [[9.01, 5.23, 2.55], [4.92, 2.06, 5.66], [10.62, 2.25, 2.64], [5.57, 1.83, 10.66]], "In": [[9.3, 5.17, 7.76], [9.96, 10.53, 5.21], [5.47, 4.79, 8.42], [8.11, 6.91, 10.63], [10.14, 9.09, 7.99], [3.31, 5.46, 10.74], [2.54, 1.74, 10.89], [4.61, 10.88, 8.06], [4.14, 7.27, 5.59], [7.81, 2.07, 7.32], [10.59, 0.39, 10.92], [2.19, 9.54, 10.12], [6.7, 7.72, 7.7], [2.86, 4.08, 2.83], [5.12, 9.04, 0.12], [7.75, 10.43, 9.45], [2.49, 3.69, 7.67], [4.52, 0.24, 2.35], [8.27, 3.52, 10.34], [6.84, 10.3, 5.37], [6.63, 5.3, 5.05], [2.06, 1.45, 4.71], [5.91, 4.27, 1.43], [0.4, 7.54, 0.57], [1.27, 9.73, 2.89], [10.95, 3.9, 5.46], [1.35, 6.63, 8.25], [0.09, 1.61, 8.15], [3.63, 7.33, 2.51], [7.82, 10.6, 1.8], [6.71, 7.92, 2.86], [1.24, 7.04, 4.52], [2.32, 9.61, 6.34], [0.31, 4.07, 10.68], [7.66, 2.27, 3.92], [9.34, 7.39, 5.31]], "O": [[7.02, 8.29, 0.84], [8.93, 10.26, 0.15], [5.39, 6.0, 6.65], [3.49, 10.6, 0.35], [2.2, 3.87, 0.82], [4.89, 9.03, 2.35], [4.09, 1.45, 9.36], [6.09, 0.05, 0.75], [5.9, 0.88, 3.98], [2.68, 0.21, 3.19], [8.88, 1.25, 2.48], [5.37, 6.75, 3.94], [5.88, 9.55, 9.16], [6.11, 0.71, 6.85], [5.6, 8.82, 6.26], [1.21, 5.97, 10.37], [2.87, 5.82, 4.09], [1.25, 2.31, 6.44], [3.53, 0.5, 6.1], [8.08, 6.62, 3.78], [9.68, 3.12, 7.09], [7.04, 4.22, 3.22], [8.59, 9.17, 6.23], [7.46, 3.94, 8.39], [2.82, 8.71, 4.44], [0.44, 10.38, 6.74], [5.1, 3.93, 10.37], [7.66, 5.28, 0.92], [10.4, 7.11, 7.23], [7.99, 6.18, 6.47], [9.44, 3.49, 3.96], [3.49, 7.67, 0.13], [8.41, 0.93, 5.47], [10.19, 3.93, 1.49], [0.64, 9.64, 0.88], [6.68, 3.17, 5.66], [9.51, 5.24, 9.81], [8.39, 8.37, 9.0], [3.15, 9.46, 8.24], [3.3, 5.46, 8.65], [0.61, 8.34, 9.41], [1.54, 7.58, 2.36], [7.07, 1.43, 9.31], [10.55, 5.79, 4.4], [6.4, 6.49, 9.35], [0.2, 0.59, 3.89], [4.43, 3.27, 7.16], [10.83, 8.75, 4.34], [9.99, 2.36, 10.06], [9.64, 6.81, 1.33], [0.8, 1.54, 1.2], [2.21, 7.42, 6.51], [7.1, 2.65, 0.8], [4.22, 5.42, 1.71], [0.82, 4.89, 7.16], [7.74, 9.58, 3.58], [4.3, 2.14, 1.33], [1.12, 3.19, 3.75], [1.51, 2.96, 9.32], [1.18, 0.37, 9.58], [3.76, 2.82, 4.25], [9.43, 0.15, 8.34]]}}, "density": {"method": "The volume that VASP's r²SCAN+rVV10 gave after the learned potential's quench.", "known_error": "It was 4% from the measured density (root mean square) in 45 oxide glasses and dense films.", "g_per_cm3": 7.32}, "thermal_conductivity": {"method": "Calculated by the harmonic theory of Allen and Feldman, in r²SCAN+rVV10 without spin, by our plane-wave PAW DFT code. That relaxed the cell's atoms again at its volume, to 0.003 eV/Å, and found its force constants by perturbation theory, at 500 eV and Γ. They were interpolated to 4×4×4 wavevectors, with the long-ranged forces of the Born charges. A mode's diffusivity sums its couplings to the others by the heat flux, and we gave that sum's delta function a Gaussian's standard deviation of 0.96 meV, which is four spacings of the lower half of the modes. The modes have Bose–Einstein statistics, and the structure is frozen at every temperature. Anharmonicity, the long free paths of sound waves, any electrons' heat and a film's interfaces are left out.", "known_error": "It usually reads low, and it failed its check on films. For about 55 bulk oxide glasses at room temperature, it gave a median 0.8 of the measured value, and 0.65 to 1.1 for eight in ten. About a quarter of those were measured as diffusivities, which we multiplied by our own heat capacities. For 19 oxide and nitride films the median was 0.8 too, but that range was 0.5 to 1.6, and it predicted the changes between one laboratory's films no better than assuming none. In–Zn and In–Ga–Zn oxides read 0.45 to 0.75, and no oxide of Hf or Zr could be checked. Other temperatures are nearly unchecked, and the cold values can be much lower still, as Si₃N₄'s was at 100 K.", "cautions": ["Some of these results are doubtful; see the notes after them."], "at_300_k_w_per_m_k": 0.858, "along_x_y_and_z_at_300_k_w_per_m_k": [0.893, 0.843, 0.839], "by_temperature_w_per_m_k": {"100 K": 0.467, "150 K": 0.625, "200 K": 0.734, "250 K": 0.808, "300 K": 0.858, "400 K": 0.918, "500 K": 0.949, "600 K": 0.968}, "notes_on_the_results": {"cautions": ["In this cell, the Bragg reflections are near or over our limit for a glass, so there may be some crystalline order."]}}, "dielectric_response": {"method": "Perturbation theory in r²SCAN+rVV10 by our DFT code, on a shifted 2×2×2 mesh, with the ions' part from the harmonic modes at Γ. One soft mode can dominate that part in a cell.", "known_error": "These weren't themselves checked against measurements. In 356 oxide cells both constants were a median 2% above those of a method in VASP, whose static constant erred by about 25% against measured oxides. That one was 1.6 to 1.8 times too high for five of nine films with much La or Zr, and only 0.4 to 0.6 of the four highest measured constants, those of Nb₂O₅, SrTa₂O₆, LaLuO₃ and a bismuth borate.", "electronic_dielectric_constant": 4.56, "static_dielectric_constant": 19.9, "mean_born_charges_e": {"Hf": 5.01, "In": 3.32, "O": -2.25}}, "run_times": ["r²SCAN+rVV10 relaxation, perturbation theory with a field and Allen–Feldman sums in our DFT code (102 atoms): 608 s on 16 vCPUs (AMD EPYC)."]}